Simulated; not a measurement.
{"formula": "ZrOTe", "space_group": "P4/nmm", "property": "point defect", "of": {"defect": "interstitial H"}, "method": {"name": "r²SCAN+rVV10 supercell at one k-point, searched from several starting structures in PBEsol, corrected for its size, and set against HSE06's band edges", "program": "VASP 6.6.1, with our DFT code for the band edges and the permittivity, and pydefect 0.10.1 for the correction", "known_error": "Hydrogen's levels were 0.07 eV from measured ones on average in eight semiconductors; formation energies were 0.5 eV off for Schottky and Frenkel pairs, nearly all in halides, and a like calculation of neutral oxygen vacancies was 0.8 eV off."}, "notes": ["Charges from +1 to −1 were calculated, in a supercell of 48 atoms whose images lie 10.3 Å apart. There, at one mean-value k-point, away from Γ, VASP relaxed ten defect structures with PBEsol, and then, with r²SCAN+rVV10, the best at each charge that the defect held. A relaxation stops, often at its first step in the second functional, once it is predicted to gain under 4 meV more in the first or 8 meV in the second, and that gain is counted. One that runs out of steps may have up to 50 meV left. The size correction (after Kumagai and Oba) uses a static permittivity of 11 to 24 by axis.", "H₂ is taken as no richer than at 1000 K and 1 bar, and all else is at 0 K. Steam and hydrogen's other gaseous compounds are counted only as solids at 0 K, so in a crystal that hydrogen reduces easily the true formation energy is higher.", "Only its likeliest places were calculated, so a lower one may have been missed. Only the nearest neighbours are listed, so longer bonds may be left out.", "The remaining notes are on the crystal's structure and ground state.", "With spin–orbit coupling a gap in r²SCAN+rVV10 is usually too narrow, so it needn't be nearer the real one than the gap without."], "caution": "The crystal's structure or ground state is in some doubt; see the notes after the results.", "values": {"host_band_gap_eV": 1.29, "stable_charges": [1, -1], "transition_levels": [{"charges": "+1/-1", "above_valence_band_eV": 0.38, "below_conduction_band_eV": 0.91}], "formation_energy_with_fermi_level_at_valence_band_top_eV": {"+1": 1.18, "-1": 1.95}, "formation_energy_with_fermi_level_in_mid_gap_eV": 1.3, "growth_for_these_energies": {"favours_the_defect": "most", "chemical_potentials_from_elements_at_0_K_eV": {"H": -0.71}, "in_equilibrium_with": ["H₂ gas at 1000 K and 1 bar"]}}, "structure": {"origin_choice": 2, "cell": {"a": 3.646, "c": 8.987}, "sites": [["Zr", "2c", 0.25, 0.25, 0.1334], ["O", "2a", 0.75, 0.25, 0], ["Te", "2c", 0.25, 0.25, 0.6818]], "relaxed_in": "r²SCAN+rVV10", "starting_structure": "a calculated one from the Alexandria database"}, "ground_state": {"method": "r²SCAN+rVV10", "program": "our DFT code", "energy_above_hull_meV_per_atom": 21, "magnetic_order": "none"}, "notes_on_the_results": {"notes": ["Aligned by the mean electrostatic potential, HSE06's valence-band top lies 0.21 eV below r²SCAN+rVV10's, and its conduction-band bottom 0.25 eV above r²SCAN+rVV10's, whose gap is 0.84 eV with the supercell's settings. These values leave out spin–orbit coupling, which narrows the ground state's gap by 0.23 eV. Unless it is said below, a deep level stays put while those edges move, so its depth changes by that edge's shift.", "The level (+1/−1) takes more than one electron at once (negative U), and there the charge 0 lies 0.36 eV higher by a hydrogen-like estimate.", "At a charge of +1, it has 1 Te at 1.89 Å. At a charge of −1, it has 1 Zr at 1.84 Å.", "The remaining notes are on the crystal's structure and ground state.", "At its size, the gap in r²SCAN+rVV10 is typically 20 to 40% too narrow, by our tests, and can be under half the real one."]}, "run_times": {"this_property": ["Our DFT code, r²SCAN single point, 2 runs (6 atoms): 6 s (100 k-points) and 6 s (294 k-points) on 4 vCPUs (AMD EPYC).", "Our DFT code, r²SCAN single point with band energies, 2 runs (6 atoms, 196 k-points): 7 s (bands at 17 k-points) and 11 s (bands at 123 k-points) on 4 vCPUs (AMD EPYC).", "Our DFT code, HSE06 single point with band energies (6 atoms, 128 k-points, bands at 2 k-points): 37 s on 16 vCPUs (Intel Xeon).", "Our DFT code, r²SCAN single point with band energies (6 atoms, 144 k-points, bands at 4 k-points): 7 s on 4 vCPUs (Intel Xeon).", "Our DFT code, r²SCAN DFPT Γ-point phonons, permittivity and Born charges with their ground state (6 atoms, 196 k-points, 1,176-point k-mesh for the density and further k-points of its own for the field's response): 56 s on 16 vCPUs (Intel Xeon).", "pydefect, finite-size charge corrections, 10 runs: 2 to 3 s each on 4 vCPUs, summing to 21 s.", "Its runs, timed or not, include those on the perfect crystal, and any on an element, but not those behind its hull of competing phases."]}}